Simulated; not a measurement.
{"formula": "Rb6Si2O7", "space_group": "P2_1/c", "property": "orbital make-up of the electronic states", "method": {"name": "r²SCAN, with Löwdin's projections of the states", "program": "our DFT code", "known_error": "In our tests on 61 crystals, our DFT code and VASP agreed within 0.05 eV on a centre and 1 point on a share nine times in ten, but another choice of orbitals often changes a share by 10 to 60% of itself, and typically moves a centre by 0.1 eV, or by 0.3 for an early metal's d and 0.7 for a metal's p."}, "notes": ["Our DFT code projects the states on free atoms' orbitals, made orthogonal by Löwdin's method, and our own script averages over energy, so counts and shares are approximate.", "A shell's centre is the mean energy of the middle 80% of its filled states, over all its element's atoms, and its marks are the means around their 10% and 90% points. Its count includes its share of the bonds, so a formally empty shell has one too.", "What a shell has below the lowest energy that is counted, as in the 2s bands of N, O and F, is left out, so its count can be short.", "Energies are from the valence-band top, and states are counted down to −12 eV, or −17 for Rb 4p. A shell may have gaps between its marks, so its centre is a mean and needn't be a level. Weight in a distant band can pull a mark far out, and the centre too.", "The shares of the highest filled and the lowest empty state are means over any states that are degenerate with them. Those within 0.3 eV can differ, since a flatter band nearby can outweigh that state.", "These states are calculated without spin–orbit coupling, which would split Rb 4p.", "The remaining notes are on the crystal's structure and ground state.", "The gap in r²SCAN is typically 20 to 30% too narrow, by our tests."], "caution": "Some of these results are doubtful; see the notes after them.", "structure": {"cell": {"a": 6.755, "b": 9.21, "c": 11.32, "beta": 125.57}, "sites": [["Rb", "4e", 0.1089, 0.2226, 0.2239], ["Rb", "4e", 0.293, 0.5257, 0.0458], ["Rb", "4e", 0.4801, 0.1477, 0.0915], ["Si", "4e", 0.1666, 0.6316, 0.6234], ["O", "2a", 0, 0, 0], ["O", "4e", 0.0039, 0.2234, 0.4346], ["O", "4e", 0.2296, 0.5779, 0.7789], ["O", "4e", 0.4116, 0.6555, 0.6288]], "relaxed_in": "r²SCAN", "starting_structure": "a measured one from the Crystallography Open Database"}, "values": {"filled_shells": {"Rb 4p": {"electrons_per_atom": 5.9, "centre_eV": -9.98, "lower_mark_eV": -10.6, "upper_mark_eV": -9.5}, "Si 3p": {"electrons_per_atom": 1.0, "centre_eV": -3.41, "lower_mark_eV": -7.2, "upper_mark_eV": -1.6}, "O 2p": {"electrons_per_atom": 5.3, "centre_eV": -1.74, "lower_mark_eV": -4.5, "upper_mark_eV": -0.3}}, "shares_within_0.3_eV_of_the_valence_band_top_percent": {"O 2p": 97, "the rest": 3}, "shares_within_0.3_eV_of_the_conduction_band_bottom_percent": {"O 2p": 2, "the rest": 98}, "shares_of_the_highest_filled_state_percent": {"O 2p": 97, "the rest": 3}, "shares_of_the_lowest_empty_state_percent": {"the rest": 100}}, "ground_state": {"method": "r²SCAN", "program": "our DFT code", "energy_above_hull_meV_per_atom": 0, "magnetic_order": "none"}, "notes_on_the_results": {"notes": ["The highest energy at which Rb 4p holds most of the states is −9.38 eV, and the next band begins 2.00 eV above that.", "The rest of the states lies in shells that aren't named, such as most elements' outer s, or in no orbital, as between the atoms. At the conduction-band bottom it is so large that the named shells are a poor description. Most metals' empty p shells aren't projected on, so their neighbours' counts and shares take in part of that weight."]}, "run_times": {"this_property": ["Our DFT code, r²SCAN single point with density of states (30 atoms, 36 k-points, 288-point k-mesh for the density of states): 88 s on 16 vCPUs (AMD EPYC)."]}}